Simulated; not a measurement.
{"formula": "V5Al3", "space_group": "I4/mmm", "property": "electric field gradients and quadrupole couplings", "method": {"name": "r²SCAN", "program": "dft", "known_error": "In our tests on 74 crystals, none a known magnet or with a U, 83 quadrupole couplings lay typically 10% from the measured ones, but small ones can be far off, and in four salts with nearly degenerate d orbitals Fe's Mössbauer splittings were mostly 1.6 to 3 times too large."}, "notes": ["The gradients are for atoms at rest. Vzz is the tensor's principal value of largest size. A coupling is the size of eQVzz/h, for the isotope's tabulated quadrupole moment Q (Stone, IAEA, INDC(NDS)-0833, 2021). A site's number counts its element's sites in the structure's order.", "The gradients are those of the magnetic state, whose order, uneven filling of the orbitals or slight distortion can give a site a gradient or an asymmetry that the structure's symmetry forbids. Where it makes a site's atoms differ, the largest is given. An NQR line leaves out the hyperfine field of that order, which would split it.", "The remaining notes are on the crystal's structure and ground state.", "r²SCAN can give a metal moments that are too large, or that the real one lacks, and can choose the wrong order."], "caution": "Some of these results are doubtful; see the notes after them.", "structure": {"cell": {"a": 3.697, "c": 16.519}, "sites": [["V", "2a", 0, 0, 0], ["V", "8g", 0, 0.5, 0.1264], ["Al", "2b", 0, 0, 0.5], ["Al", "4e", 0, 0, 0.2492]], "relaxed_in": "r²SCAN", "starting_structure": "a calculated one from the Alexandria database"}, "values": {"sites": {"V1": {"Vzz_1e21_V_per_m2": -7.49, "asymmetry": 0.0, "isotope": "51V", "quadrupole_coupling_size_MHz": 9.42, "highest_NQR_line_MHz": 2.02}, "V2": {"Vzz_1e21_V_per_m2": -0.82, "asymmetry": 0.34, "isotope": "51V", "quadrupole_coupling_size_MHz": 1.03, "highest_NQR_line_MHz": 0.219}, "Al1": {"Vzz_1e21_V_per_m2": -0.37, "asymmetry": 0.0, "Vzz_axis": "along c", "isotope": "27Al", "quadrupole_coupling_size_MHz": 1.3, "highest_NQR_line_MHz": 0.391}, "Al2": {"Vzz_1e21_V_per_m2": -2.04, "asymmetry": 0.0, "Vzz_axis": "along c", "isotope": "27Al", "quadrupole_coupling_size_MHz": 7.24, "highest_NQR_line_MHz": 2.17}}}, "ground_state": {"method": "r²SCAN", "program": "dft", "energy_above_hull_meV_per_atom": 80, "magnetic_order": "antiferromagnetic"}, "notes_on_the_results": {"notes": ["By Löwdin's projections, Al1's p orbital along the axis of Vzz holds 0.97 electrons, and the two across it 0.87 each on average; Al2's p orbital along the axis of Vzz holds 1.01 electrons, and the two across it 0.77 each on average. These counts move charge from anions to cations, so they compare only between sites with like neighbours, and to about 0.03 electron. In our tests such counts followed large changes of a gradient, but not always those of about 10%.", "At V1 and V2, a coarser mesh of k-points may change the gradient by up to a quarter, or by 0.04 × 10²¹ V/m² where it is small."]}, "run_times": {"this_property": ["r²SCAN single point with electric field gradients, 2 runs (8 atoms, spin-polarised): 82 s (1,728 k-points) and 3.0 min (3,888 k-points) on 16 vCPUs (Intel Xeon).", "r²SCAN single point (8 atoms, 800 k-points, spin-polarised): 17 s on 16 vCPUs (AMD EPYC).", "Together these used 74 vCPU-minutes."]}}